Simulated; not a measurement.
{"formula": "Bi7Nb3O18", "space_group": "P1", "property": "point defect", "of": {"defect": "Sn on Bi's site", "site": ["Bi", "1a", 0.9094, 0.7052, 0.4107]}, "method": {"name": "HSE06 supercell at one k-point, with the atoms held where r²SCAN left them after a search in PBEsol, and corrected for its size", "program": "VASP 6.6.1, with our DFT code for the band gap and the permittivities, and pydefect 0.10.1 for the correction", "known_error": "Twenty donors' levels were 0.13 eV from measured ones on average, but the eight deeper than 0.1 eV were 0.3 off and the worst 1.2."}, "notes": ["VASP then ran HSE06 on three of the defect's structures and on the perfect cell, with the atoms held. Those are the states that were stable in r²SCAN or might become so, and the hybrid hasn't tested any other charge. The valence-band top is the perfect cell's highest level, moved by r²SCAN's step from its k-point to the true top, and the gap of 3.3 eV is HSE06's by our DFT code. These values leave out spin–orbit coupling, which hardly changes the ground state's gap.", "Only the nearest neighbours are listed, so longer bonds may be left out.", "In such a compound of Bi and Nb, HSE06's gap may be too wide as well as too narrow, and the levels' depths err with it."], "structure": {"cell": {"a": 6.668, "b": 7.623, "c": 16.656, "alpha": 103.24, "beta": 94.14, "gamma": 89.88}, "sites": [["Bi", "1a", 0, 0, 0], ["Bi", "1a", 0.0015, 0.4763, 0.9748], ["Bi", "1a", 0.1232, 0.5371, 0.6171], ["Bi", "1a", 0.1406, 0.034, 0.585], ["Bi", "1a", 0.2925, 0.9032, 0.7952], ["Bi", "1a", 0.3558, 0.3866, 0.7932], ["Bi", "1a", 0.4653, 0.7543, 0.0148], ["Bi", "1a", 0.4717, 0.2506, 0.0156], ["Bi", "1a", 0.6207, 0.8027, 0.6151], ["Bi", "1a", 0.6341, 0.2884, 0.5858], ["Bi", "1a", 0.6558, 0.0942, 0.1995], ["Bi", "1a", 0.7116, 0.5876, 0.1878], ["Bi", "1a", 0.9094, 0.7052, 0.4107], ["Bi", "1a", 0.9807, 0.2176, 0.4032], ["Nb", "1a", 0.1827, 0.8373, 0.1869], ["Nb", "1a", 0.1871, 0.3336, 0.1899], ["Nb", "1a", 0.4289, 0.4612, 0.4153], ["Nb", "1a", 0.4283, 0.9552, 0.409], ["Nb", "1a", 0.828, 0.6408, 0.7931], ["Nb", "1a", 0.832, 0.1337, 0.7889], ["O", "1a", 0.1171, 0.5028, 0.4337], ["O", "1a", 0.1224, 0.9274, 0.4429], ["O", "1a", 0.1278, 0.5774, 0.7581], ["O", "1a", 0.1327, 0.1736, 0.7752], ["O", "1a", 0.1322, 0.5953, 0.1989], ["O", "1a", 0.1592, 0.312, 0.0578], ["O", "1a", 0.1628, 0.7367, 0.0595], ["O", "1a", 0.2405, 0.0745, 0.1568], ["O", "1a", 0.2865, 0.8257, 0.6622], ["O", "1a", 0.3016, 0.9282, 0.2965], ["O", "1a", 0.3054, 0.9779, 0.9635], ["O", "1a", 0.3088, 0.3613, 0.2959], ["O", "1a", 0.3125, 0.4678, 0.9316], ["O", "1a", 0.3326, 0.3179, 0.644], ["O", "1a", 0.3511, 0.217, 0.4355], ["O", "1a", 0.4593, 0.9723, 0.5348], ["O", "1a", 0.4656, 0.6941, 0.39], ["O", "1a", 0.4696, 0.562, 0.5333], ["O", "1a", 0.4891, 0.3628, 0.1545], ["O", "1a", 0.4911, 0.7858, 0.1557], ["O", "1a", 0.5519, 0.0939, 0.8005], ["O", "1a", 0.5569, 0.6995, 0.7945], ["O", "1a", 0.6403, 0.0342, 0.0708], ["O", "1a", 0.6926, 1.0045, 0.3986], ["O", "1a", 0.6964, 0.3936, 0.3994], ["O", "1a", 0.7347, 0.5231, 0.0625], ["O", "1a", 0.7759, 0.1363, 0.6702], ["O", "1a", 0.7879, 0.5348, 0.6638], ["O", "1a", 0.8018, 0.4079, 0.8187], ["O", "1a", 0.8816, 0.7772, 0.5374], ["O", "1a", 0.8963, 0.8797, 0.7609], ["O", "1a", 0.9068, 0.1592, 0.9102], ["O", "1a", 0.9094, 0.8968, 0.1963], ["O", "1a", 0.9101, 0.2941, 0.2004], ["O", "1a", 0.9254, 0.7499, 0.9043], ["O", "1a", 0.9693, 0.2602, 0.5312]], "relaxed_in": "r²SCAN", "starting_structure": "a guess, made by putting other elements into another crystal's structure, and relaxing or resizing it with learned potentials"}, "values": {"host_band_gap_eV": 3.25, "stable_charges": [1, -1], "transition_levels": [{"charges": "+1/-1", "above_valence_band_eV": 1.75, "below_conduction_band_eV": 1.5}]}, "ground_state": {"method": "r²SCAN", "program": "our DFT code", "energy_above_hull_meV_per_atom": 1, "magnetic_order": "none"}, "notes_on_the_results": {"notes": ["Charges from +1 to −1 were calculated, in a supercell of 112 atoms whose images lie 10.1 Å apart. There, at one mean-value k-point, away from Γ, VASP relaxed ten defect structures with PBEsol, and then, with r²SCAN, the best at each charge that the defect held. A relaxation stops, often at its first step in the second functional, once it is predicted to gain under 4 meV more in the first or 8 meV in the second, and that gain is counted. One that runs out of steps may have up to 50 meV left. The size correction (after Kumagai and Oba) uses a static permittivity of 44 to 188 by axis. Of three sites it is on the one that is lowest at a charge of −1, by 0.44 and 0.52 eV in PBEsol. Its other charges were started only there, and on another site its levels may differ. Of the 14 sites that Bi has, only three were calculated.", "As the Fermi level rises through the gap, the defect's charge goes from +1 to −1. (+1/−1) lies 1.75 eV above the valence-band top and 1.50 eV below the conduction-band bottom. It takes more than one electron at once (negative U), and there the charge 0 lies 0.38 eV higher.", "Counting from the valence-band top, the study from r²SCAN's energies, in the same gap, has (+1/−1) at 1.72 eV.", "At a charge of −1, it has 3 O at 2.14 Å, where Bi had 3 O at 2.08 to 2.16 Å. At a charge of +1, it has 5 O at 1.99 to 2.13 Å, where Bi had 3 O at 2.08 to 2.16 Å, and lies 0.3 Å off the site, and 3 O atoms have moved 0.8 to 0.9 Å off their sites.", "The remaining notes are on the crystal's structure and ground state.", "Without spin–orbit coupling, a wide gap in r²SCAN of an oxide of Bi is typically within about 10% of the measured edge of absorption."]}, "run_times": {"this_property": ["Our DFT code, r²SCAN single point (56 atoms, 12 k-points): 19 s on 16 vCPUs (AMD EPYC).", "Our DFT code, HSE06 single point with band energies (56 atoms, 12 k-points, bands at 2 k-points): 11 min on 32 vCPUs (AMD EPYC).", "Our DFT code, r²SCAN single point with band energies (56 atoms, 32 k-points, bands at 4 k-points): 67 s on 16 vCPUs (Intel Xeon).", "Our DFT code, r²SCAN DFPT Γ-point phonons, permittivity and Born charges with their ground state (56 atoms, 24 k-points, further k-points of its own for the field's response): 92 min on 16 vCPUs (AMD EPYC).", "pydefect, finite-size charge corrections, 11 runs: 2 to 4 s each on 4 vCPUs, summing to 35 s.", "Its runs, timed or not, include those on the perfect crystal, and the semilocal search for the defect's structures."]}}